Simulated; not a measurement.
{"formula": "Cu2(CH4N2S)(CN)2", "space_group": "P2_1", "property": "spin–orbit splittings at the band edges", "method": {"name": "r²SCAN with spin–orbit coupling", "program": "dft", "known_error": "In our tests on 11 semiconductors with no atom heavier than tellurium, r²SCAN's split-off energies were typically 5% under the measured ones (in Carrier and Wei, arXiv:cond-mat/0403409), while its gaps are usually too narrow, and its spin splittings have had only one test against measurement (Sakano et al., arXiv:1205.3005)."}, "notes": ["The bands, and so the gap, were made self-consistent with spin–orbit coupling, with no atom moved.", "Coordinates of k are in the reciprocal axes of the conventional cell.", "The remaining notes are on the crystal's structure and ground state.", "r²SCAN puts Cu's and Ag's filled d levels too high, so such a compound's gap is typically 0.6 to 1.1 eV too narrow, and can close."], "caution": "The crystal's structure or ground state is in some doubt; see the notes after the results.", "structure": {"cell": {"a": 3.67, "b": 12.98, "c": 7.132, "beta": 94.8}, "sites": [["Cu", "2a", 0.2018, 0, 0.1515], ["Cu", "2a", 0.0092, 0.8322, 0.5558], ["C", "2a", -0.0733, 0.6985, 0.6398], ["C", "2a", 0.1103, 0.9679, 0.9], ["C", "2a", 0.5338, 0.2594, 0.7984], ["N", "2a", -0.1293, 0.6188, 0.708], ["N", "2a", 0.0442, 0.9357, 0.7479], ["N", "2a", 0.4013, 0.2685, 0.9642], ["N", "2a", 0.3768, 0.668, 0.2648], ["H", "2a", 0.346, 0.3388, 0.0149], ["H", "2a", 0.2813, 0.6624, 0.3933], ["H", "2a", 0.3703, 0.2073, 0.0495], ["H", "2a", 0.4255, 0.6021, 0.1952], ["S", "2a", 0.5765, 0.3687, 0.6582]], "relaxed_in": "r²SCAN", "starting_structure": "a measured one from the Crystallography Open Database"}, "values": {"r²SCAN_gap_without_the_coupling_eV": 2.09, "r²SCAN_gap_with_the_coupling_eV": 2.08, "valence_top_at": "near k = (0.17, 0, −0.21)", "conduction_bottom_at": "zone-boundary point k = (0.5, 0, −0.5)", "valence_spin_splitting_meV": 11, "conduction_spin_splitting_meV": 0, "conduction_spin_splitting_coefficient_α_eV_Å": "under 0.05"}, "ground_state": {"method": "r²SCAN", "program": "dft", "energy_above_hull_meV_per_atom": 170, "magnetic_order": "none"}, "notes_on_the_results": {"notes": ["Without the coupling, neither edge is a threefold level that lies clear of the other bands, so no split-off energy is given.", "Spins at the valence edge: the band's two branches lie 11 meV apart, with their spins roughly along [1 0 0]. The edge is a valley away from the k-points at which time reversal makes them meet, so it has no linear coefficient. Of such points the band comes nearest to the edge at Γ, 26 meV lower, near which its branches part by 2αk, with α of 0.11 eV Å along [1 0 −1] and next to nothing across it.", "Spins at the conduction edge: the band's two branches lie within 1 meV of each other. Near the zone-boundary point k = (0.5, 0, −0.5) they have no splitting that is linear in k, or one with a coefficient under 0.05 eV Å. The fit gives about 0.038, which is too small to be resolved here.", "The remaining notes are on the crystal's structure and ground state.", "The crystal's relaxation moved far from the starting structure."]}, "run_times": {"this_property": ["r²SCAN+SOC single point with band energies (28 atoms, 36 k-points, with a search for the band edges over many further k-points): 98 s on 16 vCPUs (AMD EPYC)."]}}